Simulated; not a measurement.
{"formula": "CuScSnS3", "space_group": "Cmc2_1", "property": "orbital make-up of the electronic states", "method": {"name": "r²SCAN, with Löwdin's projections of the states", "program": "our DFT code", "known_error": "In our tests on 61 crystals, our DFT code and VASP agreed within 0.05 eV on a centre and 1 point on a share nine times in ten, but another choice of orbitals often changes a share by 10 to 60% of itself, and typically moves a centre by 0.1 eV, or by 0.3 for an early metal's d and 0.7 for a metal's p."}, "notes": ["Our DFT code projects the states on free atoms' orbitals, made orthogonal by Löwdin's method, and our own script averages over energy, so counts and shares are approximate.", "A shell's centre is the mean energy of the middle 80% of its filled states, over all its element's atoms, and its marks are the means around their 10% and 90% points. Its count includes its share of the bonds, so a formally empty shell has one too.", "Energies are from the valence-band top, and states are counted down to −12 eV, or −17 for Sc 3d, Sn 5s, Sn 5p and S 3p. A shell may have gaps between its marks, so its centre is a mean and needn't be a level. Weight in a distant band can pull a mark far out, and the centre too.", "The shares of the highest filled and the lowest empty state are means over any states that are degenerate with them. Those within 0.3 eV can differ, since a flatter band nearby can outweigh that state.", "The rest of the states lies in shells that aren't named, such as most elements' outer s, or in no orbital, as between the atoms. Most metals' empty p shells aren't projected on, so their neighbours' counts and shares take in part of that weight.", "The d shell of Sc is wide enough to take in part of the neighbours' states, so its weight in the filled states can be too high.", "These states are calculated without spin–orbit coupling, which would split Sn 5p.", "The remaining notes are on the crystal's structure and ground state.", "r²SCAN puts Cu's and Ag's filled d levels too high, so such a compound's gap is typically 0.6 to 1.1 eV too narrow, and can close."], "structure": {"cell": {"a": 3.803, "b": 13.062, "c": 9.856}, "sites": [["Cu", "4a", 0, 0.0407, 0], ["Sc", "4a", 0, 0.496, 0.2575], ["Sn", "4a", 0, 0.2287, 0.4345], ["S", "4a", 0, 0.1232, 0.2066], ["S", "4a", 0, 0.1411, 0.812], ["S", "4a", 0, 0.4361, 0.0056]], "relaxed_in": "r²SCAN", "starting_structure": "a calculated one, made by putting other elements into a structure from the Materials Project or the Crystallography Open Database and relaxing it with the learned potential PET-OMat"}, "values": {"filled_shells": {"Cu 3d": {"electrons_per_atom": 9.7, "centre_eV": -2.29, "lower_mark_eV": -4.1, "upper_mark_eV": -1.0}, "Sc 3d": {"electrons_per_atom": 1.7, "centre_eV": null, "lower_mark_eV": null, "upper_mark_eV": -1.2}, "Sn 5s": {"electrons_per_atom": 1.9, "centre_eV": -5.79, "lower_mark_eV": -9.2, "upper_mark_eV": -1.5}, "Sn 5p": {"electrons_per_atom": 1.6, "centre_eV": null, "lower_mark_eV": null, "upper_mark_eV": -1.3}, "S 3p": {"electrons_per_atom": 4.8, "centre_eV": -3.5, "lower_mark_eV": -5.8, "upper_mark_eV": -1.1}}, "shares_within_0.3_eV_of_the_valence_band_top_percent": {"S 3p": 51, "Cu 3d": 27, "Sn 5s": 10, "Sn 5p": 5, "Sc 3d": 5, "the rest": 4}, "shares_within_0.3_eV_of_the_conduction_band_bottom_percent": {"Sc 3d": 62, "Sn 5p": 19, "S 3p": 7, "Cu 3d": 2, "the rest": 10}, "shares_of_the_highest_filled_state_percent": {"S 3p": 47, "Cu 3d": 29, "Sn 5s": 15, "Sn 5p": 4, "Sc 3d": 1, "the rest": 5}, "shares_of_the_lowest_empty_state_percent": {"Sc 3d": 73, "Sn 5p": 7, "S 3p": 6, "Cu 3d": 2, "the rest": 13}}, "ground_state": {"method": "r²SCAN", "program": "our DFT code", "energy_above_hull_meV_per_atom": 31, "magnetic_order": "none"}, "notes_on_the_results": {"notes": ["Part of Sc 3d lies far down, among the s bands, which pull its lower mark down to −10.1 eV, and can pull its centre too, which comes out at −3.44 eV, so neither is given as a value.", "Part of Sn 5p lies far down, among the s bands, which pull its lower mark down to −13.4 eV, and can pull its centre too, which comes out at −5.12 eV, so neither is given as a value."]}, "run_times": {"this_property": ["Our DFT code, r²SCAN single point with density of states (12 atoms, 147 k-points, 1,350-point k-mesh for the density of states): 51 s on 16 vCPUs (AMD EPYC)."]}}